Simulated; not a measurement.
{"material": "amorphous Hf₅₇Ta₂₉Zr₁₄ oxide", "nominal_atomic_percent": {"Hf": 18.12, "O": 68.2, "Ta": 9.22, "Zr": 4.45}, "how_its_cells_were_made": "The learned potential PET-MAD-S 1.6 cooled 6 melts of about 100 atoms (starting temperature 4300 to 4500 K) at 95 to 98 K/ps, with its pressure corrected to DFT's, to 45% of their starting temperature, and then to 300 K in a few ps. VASP, in r²SCAN+rVV10 without spin, then relaxed each glass's atoms and volume at 0 K. Springs kept the hot anions from pairing. So fast a quench leaves more disorder than a real glass has, and the composition may really crystallise or unmix.", "cell": "Number 2 of 6. One cell's values scatter about the glass's.", "atoms_in_the_cell": {"Hf": 18, "O": 66, "Ta": 8, "Zr": 5}, "structure": {"method": "A learned potential's quench, last relaxed in r²SCAN+rVV10 by our DFT code.", "cubic_cell_side_angstrom": 10.741, "positions_angstrom": {"Hf": [[3.48, 2.56, 9.7], [9.9, 9.89, 6.74], [1.03, 7.26, 5.59], [8.13, 4.0, 1.05], [3.95, 8.0, 3.19], [6.82, 9.29, 9.03], [6.78, 8.23, 5.1], [6.53, 5.72, 3.1], [8.04, 7.62, 1.11], [1.23, 4.7, 7.92], [5.43, 5.72, 8.56], [2.72, 3.32, 2.97], [2.74, 2.24, 6.45], [7.2, 4.33, 6.31], [4.25, 8.39, 0.1], [9.99, 2.6, 5.52], [6.57, 2.42, 3.39], [4.71, 5.02, 0.86]], "O": [[9.97, 6.67, 1.63], [8.8, 6.91, 10.03], [6.56, 7.34, 8.51], [4.29, 6.44, 10.12], [4.42, 1.96, 2.9], [5.02, 5.35, 6.65], [8.44, 4.95, 3.02], [7.51, 0.26, 10.13], [10.11, 4.2, 0.82], [1.52, 6.48, 9.01], [7.54, 7.48, 3.15], [6.47, 2.58, 7.09], [4.37, 9.88, 1.44], [2.61, 0.21, 6.08], [1.44, 4.93, 2.87], [10.35, 3.52, 3.89], [10.52, 7.69, 7.23], [0.32, 8.06, 10.56], [3.79, 1.29, 7.96], [7.04, 5.81, 0.95], [3.03, 3.69, 8.03], [6.33, 0.2, 7.8], [2.54, 8.43, 7.33], [3.31, 3.64, 0.88], [10.48, 5.77, 5.21], [4.06, 5.01, 3.12], [10.05, 5.32, 8.52], [9.05, 4.01, 6.51], [6.53, 8.57, 0.19], [10.49, 0.64, 5.23], [8.44, 8.9, 7.89], [3.47, 3.6, 5.1], [5.32, 6.76, 4.46], [8.25, 2.26, 2.14], [9.9, 1.24, 0.37], [2.57, 7.95, 1.66], [0.44, 7.4, 3.58], [2.24, 5.64, 6.35], [5.34, 8.98, 6.29], [7.25, 4.99, 8.22], [2.88, 7.14, 4.61], [7.86, 2.92, 10.19], [7.62, 6.57, 6.01], [3.21, 9.98, 3.76], [0.68, 9.24, 5.41], [4.81, 9.25, 9.08], [1.92, 1.89, 4.37], [1.3, 2.32, 1.93], [6.24, 4.19, 4.49], [0.76, 10.22, 2.72], [8.87, 1.0, 7.08], [4.98, 6.96, 1.8], [1.13, 4.06, 9.88], [1.81, 1.56, 10.08], [6.63, 0.52, 2.2], [7.96, 9.87, 5.46], [8.96, 9.53, 1.47], [5.62, 9.16, 3.65], [2.58, 9.18, 9.96], [0.37, 10.07, 8.29], [5.23, 4.05, 9.77], [5.8, 0.9, 4.73], [5.05, 1.51, 10.28], [7.96, 2.19, 4.91], [0.88, 2.94, 6.79], [6.14, 3.84, 1.92]], "Ta": [[7.19, 0.83, 6.16], [3.86, 5.48, 5.15], [10.41, 5.39, 3.36], [0.54, 2.53, 0.31], [8.29, 0.5, 1.07], [4.84, 0.07, 2.97], [1.41, 0.03, 4.4], [1.3, 8.5, 8.84]], "Zr": [[10.66, 5.96, 10.36], [3.95, 9.93, 7.33], [8.61, 6.73, 7.92], [0.61, 8.42, 1.85], [6.51, 2.0, 9.14]]}}, "density": {"method": "The volume that VASP's r²SCAN+rVV10 gave after the learned potential's quench.", "known_error": "It was 4% from the measured density (root mean square) in 45 oxide glasses and dense films.", "g_per_cm3": 8.27}, "thermal_conductivity": {"method": "Calculated by the harmonic theory of Allen and Feldman, in r²SCAN+rVV10 without spin, by our plane-wave PAW DFT code. That relaxed the cell's atoms again at its volume, to 0.003 eV/Å, and found its force constants by perturbation theory, at 500 eV and Γ. They were interpolated to 4×4×4 wavevectors, with the long-ranged forces of the Born charges. A mode's diffusivity sums its couplings to the others by the heat flux, and we gave that sum's delta function a Gaussian's standard deviation of 1.2 meV, which is four spacings of the lower half of the modes. The modes have Bose–Einstein statistics, and the structure is frozen at every temperature. Anharmonicity, the long free paths of sound waves, any electrons' heat and a film's interfaces are left out.", "known_error": "It usually reads low, and it failed its check on films. For about 55 bulk oxide glasses at room temperature, it gave a median 0.8 of the measured value, and 0.65 to 1.1 for eight in ten. About a quarter of those were measured as diffusivities, which we multiplied by our own heat capacities. For 19 oxide and nitride films the median was 0.8 too, but that range was 0.5 to 1.6, and it predicted the changes between one laboratory's films no better than assuming none. In–Zn and In–Ga–Zn oxides read 0.45 to 0.75, and no oxide of Hf or Zr could be checked. Other temperatures are nearly unchecked, and the cold values can be much lower still, as Si₃N₄'s was at 100 K.", "at_300_k_w_per_m_k": 0.813, "along_x_y_and_z_at_300_k_w_per_m_k": [0.794, 0.814, 0.832], "by_temperature_w_per_m_k": {"100 K": 0.398, "150 K": 0.549, "200 K": 0.665, "250 K": 0.751, "300 K": 0.813, "400 K": 0.893, "500 K": 0.938, "600 K": 0.966}}, "dielectric_response": {"method": "Perturbation theory in r²SCAN+rVV10 by our DFT code, on a shifted 2×2×2 mesh, with the ions' part from the harmonic modes at Γ. One soft mode can dominate that part in a cell.", "known_error": "These weren't themselves checked against measurements. In 356 oxide cells both constants were a median 2% above those of a method in VASP, whose static constant erred by about 25% against measured oxides. That one was 1.6 to 1.8 times too high for five of nine films with much La or Zr, and only 0.4 to 0.6 of the four highest measured constants, those of Nb₂O₅, SrTa₂O₆, LaLuO₃ and a bismuth borate.", "electronic_dielectric_constant": 4.41, "static_dielectric_constant": 21.8, "mean_born_charges_e": {"Hf": 5.09, "O": -2.5, "Ta": 6.09, "Zr": 5.01}}, "run_times": ["r²SCAN+rVV10 relaxation, perturbation theory with a field and Allen–Feldman sums in our DFT code (97 atoms): 644 s on 16 vCPUs (AMD EPYC)."]}